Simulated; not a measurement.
{"formula": "SrAu4Zn6", "space_group": "P-6m2", "property": "electric field gradients and quadrupole couplings", "method": {"name": "r²SCAN", "program": "dft", "known_error": "In our tests on 74 crystals, 83 quadrupole couplings of various elements lay typically 10% from the measured ones, and within 25% four times in five, though small ones can be far off."}, "notes": ["Spin–orbit coupling is left out, which can move the gradients at and beside Au. In our tests it moved some heavy elements' by next to nothing, and Bi's in Bi₂Se₃ by over half."], "caution": "Some of these results are doubtful; see the notes after them.", "structure": {"cell": {"a": 7.344, "c": 4.273}, "sites": [["Sr", "1a", 0, 0, 0], ["Au", "1c", "1/3", "2/3", 0], ["Au", "3k", 0.8008, 0.1992, 0.5], ["Zn", "3j", 0.5396, 0.4604, 0], ["Zn", "3k", 0.2075, 0.7925, 0.5]], "relaxed_in": "r²SCAN", "starting_structure": "a calculated one from the Open Quantum Materials Database"}, "values": {"sites": null}, "ground_state": {"method": "r²SCAN", "program": "dft", "energy_above_hull_meV_per_atom": 18, "magnetic_order": "none"}, "notes_on_the_results": {"notes": ["The gradients are for atoms at rest. Vzz is the tensor's principal value of largest size, in 10²¹ V/m², and η its asymmetry. C_Q is the size of eQVzz/h, for ¹⁹⁷Au, which has spin 3/2 and Q = +547 mb (Stone, IAEA, INDC(NDS)-0833, 2021). A site's number counts its element's sites in the structure's order. None is given as a value, since a gradient at Au didn't settle.", "At Au1, Vzz = −15.1 along c and η = 0, so ¹⁹⁷Au has C_Q = 200 MHz and its NQR line at 100 MHz. A coarser mesh of k-points changes it by 18%.", "The gradient at Au2 didn't settle, since its Vzz of about −2.36 changes by 0.87 on a coarser mesh of k-points.", "By Löwdin's projections, Au1's d orbitals hold 9.77 electrons, and dxy + dx²−y² − (dxz + dyz)/2 − dz² is +0.01, with z along the axis of Vzz. These counts move charge from anions to cations, so they compare only between sites with like neighbours, and to about 0.03 electron. A positive imbalance makes Vzz more positive, but uneven p orbitals, which aren't counted, often outweigh it.", "Vzz at other sites: Sr −3.30, Zn1 −1.26, Zn2 −2.72.", "At another element's site that isn't called unsure, a coarser mesh of k-points may change the gradient by up to a quarter, or by 0.04 × 10²¹ V/m² where it is small."]}, "run_times": {"this_property": ["r²SCAN single point with electric field gradients (11 atoms, 1,215 k-points, 800 eV cutoff): 51 s on 16 vCPUs (AMD EPYC).", "r²SCAN single point with electric field gradients (11 atoms, 588 k-points, 800 eV cutoff): 96 s on 4 vCPUs (AMD EPYC).", "r²SCAN single point (11 atoms, 588 k-points): 46 s on 4 vCPUs (AMD EPYC).", "Together these used 23 vCPU-minutes."]}}